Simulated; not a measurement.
{"formula": "Nb3Au", "space_group": "Cmmm", "property": "Bader charges", "method": {"name": "r²SCAN, with Bader's analysis of the density", "program": "our DFT code", "known_error": "In our tests on over 100 crystals, our DFT code's and VASP's mean charges of an element differed by 0.01 e in the median, and by about 0.3 e at most, in perchlorates, where our DFT code's match a calculation with all the electrons."}, "notes": ["Sites are numbered by element in the order of the structure's list, and are given only where an element's atoms differ by 0.05 e or more.", "A Bader charge is not an oxidation state: in a salt it's usually smaller, and in an alloy it also counts how the atoms share the space.", "Our own script averages the atoms' charges, and gives any maximum of the density on a bond between two like atoms of a non-metal or metalloid to those atoms.", "Electrons between the atoms, as in an electride, count as an atom's unless the density has a maximum there.", "The values leave out spin–orbit coupling."], "structure": {"cell": {"a": 3.468, "b": 4.384, "c": 9.318}, "sites": [["Nb", "2a", 0, 0, 0], ["Nb", "4l", 0, 0.5, 0.2518], ["Au", "2d", 0, 0, 0.5]], "relaxed_in": "r²SCAN", "starting_structure": "a calculated one from the Alexandria database"}, "values": {"mean_charges_e": {"Nb": 0.27, "Au": -0.82}, "charges_of_unlike_sites_e": {"Nb1": 0.14, "Nb2": 0.34}, "mean_basin_volumes_Å3": {"Nb": 17.0, "Au": 19.9}}, "ground_state": {"method": "r²SCAN", "program": "our DFT code", "energy_above_hull_meV_per_atom": 26, "magnetic_order": "none"}, "notes_on_the_results": {"notes": ["The remaining notes are on the crystal's structure and ground state.", "Another structure of this formula, a measured one (COD 1510254) in space group Pm-3n, lies 20 meV per atom below the crystal."]}, "run_times": {"this_property": ["Our DFT code, r²SCAN single point with Bader charges (4 atoms, 2,888 k-points): 50 s on 4 vCPUs (Intel Xeon)."]}}